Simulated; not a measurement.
{"film": "HfSi", "face": "HfSi(210)", "precursor": "HfCl4", "co_reactants": ["SiH3CH3"], "about": "A calculated cycle of thermal atomic layer deposition (ALD), in growth on one face of the film itself, so it says nothing of nucleation on another material. Its values are calculated, and use a measurement only where they say so. The precursor and the process may never have been tried, and volatility wasn't calculated. * marks an adsorbed species, (g) a gas and (s) a solid. Formulas show which atoms are joined, and no multiple bonds.", "caveat": "In rev-vdW-DF2's tests of this slab with Cl, CO and an adatom, a finer k-mesh than the energies' moved an energy of adsorption by up to 0.004 eV (0.2%), a wider cell (where the site was the same) by 0.009 eV (0.5%), and more held layers by 0.07 eV (4.1%), where the percentages are of those energies' mean size.", "series": ["Thermal ALD on HfSi(210) with SiH3CH3, in which the metal's precursor changes", "Thermal ALD on HfSi(210) from HfCl4, in which the co-reactant changes", "Thermal ALD from HfCl4 and SiH3CH3, in which the film or its face changes"], "conditions": "HfCl4 at 10 Pa for 2 s, then SiH3CH3 at 100 Pa for 10 s, each followed by 5 s in vacuum.", "method": {"slab": "The slab was cut from the crystal at rev-vdW-DF2's lattice (a = 6.878, b = 3.778, c = 5.234 Å), and is 6.0 Å thick, with its lowest 42% of atoms held and Si outermost. In rev-vdW-DF2 it had the lowest surface energy of 39 endings of 9 low-index faces that aren't polar, each in its smallest cell, at chemical potentials midway between those of the film's equilibria with its two neighbouring solids.", "dft": "Plane-wave PAW DFT in our DFT code. Each adsorbed fragment and each step was calculated alone on a slab about 11 to 14 Å wide. Learned potentials proposed poses and paths, and rev-vdW-DF2 gave the structures and the adsorbates' harmonic vibrations. r²SCAN+rVV10, optB88-vdW and RPBE are single points on those. optB88-vdW is close kin to rev-vdW-DF2, so their agreement shows little. RPBE has no dispersion, and can leave a molecule unbound on those structures, which acts as a false barrier to its landing, so its kinetics means little for bulky precursors.", "network": "The steps were listed by rule: the loss of each ligand, the scissions of small fragments, chosen transfers of H and of ligands, and the ways to volatile products. A step outside that list may be faster. A metal complex or silane that any of our cycles doses is taken only in the pose in which it lands, even where a step makes it on the face. Some have a form that is lower by 0.2 to about 2 eV, so such a step can be far too slow. No step here joins C* to C2*, which can matter. ", "rates": "Harmonic transition-state theory, on the adsorbates' own modes less a saddle's lowest, with those under 50 cm⁻¹ raised to that, and ideal gases with their full entropy. There's no tunnelling, and equivalent paths count once. Diffusion and a molecule's landing in its adsorbed state are assumed to have no barrier. An atom joins or leaves a solid, with no barrier, as a bare adatom. On a flat face a lone one usually lies well above the solid, so the last ligand may leave more easily at a real step or island. A metal atom can also do so with one of the face's O, as at a kink, and in a further run with one halogen. Either can give etching, which may or may not be real. Where DFT's layers of a compound film's own elements, or of Al or Zn, gather into islands, atoms also pass straight between those and the solids, which can speed etching as well as growth, though a step's values are a lone adatom's. Other atoms first have to leave theirs.", "simulation": "Our own mean-field rate equations, with 15 sites a nm² and nothing fitted to measurements, ran from the clean face for up to 100 cycles. Residues can go on building up for thousands, so even a growth that isn't marked as still changing may later fall, or stop. By-products never return, one with a metal, Si or B but no C or H leaves no faster than its vapour pressure in that functional allows (where it isn't also a reactant, and the calculated solids and 100 Pa of O2 can make it up; RPBE's is often many powers of ten above the others', and can give false etching), and the face keeps its structure. In a cycle, residues stay on top and block the face, and a solid that their chemical potentials favour is only noted. The precursor was also run by itself, on the steps that all its cycles on this face share, and once more with its metal's carbides, nitrides, oxides and phosphides free to grow and one atomic layer of the film within reach. Any carbon of its own can also become graphite, with no barrier, in a third such run, and in no other. In those three its own O, and its N except on a nitride, are crowded as its other fragments are. No other solid has a surface of its own, so the model can miss the growth of an oxide that ends a real window. The cycles ended sooner only where they repeated exactly, or were very slow to integrate. Any others are marked as still changing if their deposit varied by over 5% plus 0.005 atoms a nm² in the last 30, unless they swing. A swing's mean can depend on the time steps. The metal and each calculated compound of the film's two elements can grow, with no barrier to nucleation or to mixing, though a bare metal atom reaches a compound only through its pure solid, and one atomic layer of the earlier film can react in each cycle, or in the whole of a reactant's run by itself. Many windows rest on that depth. Si or B that nothing takes up stays adsorbed, so its dose limits itself by assumption. Bare foreign adatoms that are under 1e-20 a site name no solid, unless the face also holds islands of them, or bare carbon chains.", "crowding": "A fragment's binding weakens as in DFT's layers of it, or of one with the same two or more atoms other than H, and steeply beyond the densest, which a small cell can make too sharp for a large ligand. Any other, and NH3, is raised by the layer's spreading pressure times its van der Waals footprint, and if it's volatile by at most its binding. Any attraction in DFT's layers is left out, unless single atoms gather into islands. A gas with a calculated vapour pressure counts as volatile above 1e-4 Pa, a sharp switch that can itself start or stop the growth. Only this cycle's own layers lend their curves, so another cycle on this face may crowd the same fragment differently. A molecule that may lie on top of the layer takes almost no room, so one that evaporates slowly can pile up past a layer. A metal complex's saddle is raised as its reactants are, and any other by the mean of its two sides. There are no hydrogen bonds between unlike species, so NH3 and H2O are hindered too much. In 5678 of our rev-vdW-DF2 calculations of a fragment or a saddle in a layer of another, made after this rule was chosen, the mean rise was 0.52 eV, and 0.80 eV by this rule, whose mean error was 0.50 eV (77% of the rises' mean size). 40% of those layers were of O, CO, Cl or F, and 75% on pure metals. A full layer can jam, since a step's products need their whole size in it, which can give a false lack of growth. Growth can be very sensitive to those sizes: making one residue 7% smaller cut one cycle's a hundredfold, and giving fragments that differ only in H their own sizes, in place of one, moved some onsets by over 200 K, in several functionals alike. The model also assumes that H crowds only H, that bare metal atoms crowd only each other, that a co-reactant's own O, N, halogen, Si, B, Al or Zn species crowd only each other (but for O beside a halide or oxide precursor), and that all the rest crowd each other. In DFT's layers those groups do crowd each other. The assumption stands in for a real layer's defects and for reactions on top of it, so the groups' amounts can add up to more than a real face holds. One further run has a single group."}, "checks_against_measurements": ["This model missed our pass mark against published processes (70% of each outcome right, and temperatures within 50 K, better than guessing their median and 75% in order). So did an earlier version, whose cases guided its changes. It ran at its own doses, on flat faces, and is fitted to no case, but wasn't built blind to any. Growth counted, self-limited or not, at any temperature that the paper tried, unless one foreign solid stayed favoured. The figures are rev-vdW-DF2's. Its new cases are too few for a pass. Of 6 processes that grew the metal, it grew it in 3, but all of those are just old cases with one more dose. In 6 that grew an oxide or a nitride, it grew no metal, but nothing else either. For 7 precursors, its temperatures of decomposition were a mean 219 K from the published ones (42% of the absolute temperature; +162 K with its sign), or 120 K (23%; +40 K) if their carbon can become graphite, against 85 K for guessing their median. Many of the published ones are only upper bounds, and one is disputed. On the old cases, which are no test of the changes, it grew the metal in 19 of the 24 that did (RPBE in 4, and rev-vdW-DF2 in 2 if every adsorbate crowds every other), and wrongly in 3 of the 11 that didn't. It was off by 78 K (16%; +58 K) in 18 lowest reported temperatures of growth, against 47 K for guessing, and by 267 K (50%; +255 K) in 8 of decomposition, or 126 K (24%; +37 K) with graphite, against 86 K. Temperatures outside 50 to 650 °C count as those ends, and without graphite 9 of the 15 precursors didn't decompose below 650 °C. Most of the processes that grew the metal burn the ligands of Ru, Rh or Ir, and none confirms the model's growth from a chloride, or of a silicide or an aluminide.", "The model also missed our pass mark on published processes for Co, Cu, Ni, Pt, W and four nitrides, with no silicide or aluminide among them. They were listed beforehand, but the model was then changed after runs on closely related cycles, and a few weren't calculated. In rev-vdW-DF2 it grew the metal in 13 of 15 that did (7 if every adsorbate crowds every other, and 4 in RPBE), though two of those were only a Cu precursor's own decomposition. The count stayed at 13 until more of nitrogen's steps were added, which made it 14, but that came after these results had been seen, so the gain is no test. It grew the metal in just 2 of 12 more that had been set aside as poorer tests. It grew a conducting nitride in 2 of 10 that did, and only from 450 °C. Of 28 that gave an oxide, another nitride or nothing, it wrongly grew the conductor in 11 (4 with that crowding), and nothing in 14. With O₂ or O₃ as the only co-reactant, all 12 processes of Co, Cu, Ni and W really gave oxides, but it gave the metal in 7. It was off by a mean 122 K (23% of the absolute temperature; +89 K with its sign) in 11 lowest reported temperatures of growth, most of all on the nitrides, against 79 K for guessing their median. In 11 temperatures of decomposition, many only bounds and none on Cu or Ni, it was off by 264 K (51%; +264 K), or 135 K (26%; +84 K) with graphite, against 66 K. Those figures count as 650 °C the 2 that didn't grow below that, and the 7 that didn't decompose (1 with graphite).", "Against the tabulated enthalpies of 26 whole reactions of 12 precursors (halides, carbonyls and RuO₄), for each molecule of precursor, the mean absolute error was 1.57 eV (47% of the mean size) in rev-vdW-DF2, 1.59 (47%) in r²SCAN+rVV10, 1.94 (57%) in optB88-vdW and 1.76 (52%) in RPBE. Every one was too far uphill in every method, so the methods' spread doesn't show this error. VASP repeated three of them in all but RPBE, and was a further 0.05 to 0.36 eV uphill (2% to 13% of the error). In rev-vdW-DF2, 93 differences between them of over 0.3 eV (5.1 on average) were 15% off, and 95% had the right sign. So rev-vdW-DF2 missed our pass mark (0.5 eV and 15%). For 3 that burn two precursors' ligands, the mean absolute error was 5.53 eV (8.9% of the mean size) in rev-vdW-DF2, 4.46 (7.1%) in r²SCAN+rVV10, 5.67 (9.1%) in optB88-vdW and 4.88 (7.8%) in RPBE. So rev-vdW-DF2 missed our pass mark (the same).", "Against 15 barriers of small molecules on Ru, Rh, Ir and NiAl, derived from measurements (three are those of functionals that match molecular beams, one of them RPBE), the mean absolute error was 0.41 eV (46% of the mean size) in rev-vdW-DF2, 0.50 (55%) in r²SCAN+rVV10, 0.35 (39%) in optB88-vdW and 0.16 (18%) in RPBE. On average rev-vdW-DF2 put the 7 from the gas 0.56 eV (77%) too low, the 5 splittings on the surface 0.29 eV (31%) too low and the 3 recombinations 0.28 eV (22%) too high. In rev-vdW-DF2, 29 differences between them of over 0.2 eV (0.87 on average) were 58% off, and 86% had the right sign. So rev-vdW-DF2 missed our pass mark (0.2 eV and 25%, with differences under 50% off and 85% right in sign). RPBE met it. Trends between faces are barely tested. No measured case had a halogen, a precursor or a large ligand, or was on Mo or a silicide.", "Against 9 binding energies of H, O and small molecules on Ru, Rh and Ir, derived from measurements, the mean absolute error was 0.33 eV (29% of the mean size) in rev-vdW-DF2, 0.49 (43%) in r²SCAN+rVV10, 0.33 (29%) in optB88-vdW and 0.29 (25%) in RPBE. In rev-vdW-DF2, all of them were too strong. RPBE's error is mostly that of NH₃ and two alkanes, which it binds too weakly or not at all. In rev-vdW-DF2, 7 differences between them of over 0.2 eV (0.61 on average) were 25% off, and 100% had the right sign. So rev-vdW-DF2 missed our pass mark (0.2 eV and 25%, with differences under 50% off and 85% right in sign). Trends between faces are barely tested. No measured case had a halogen, a precursor or a large ligand, or was on Mo or a compound."], "this_network": {"fragments": 48, "steps": {"with a saddle": 69, "with no saddle on their lowest proposed path": 1, "with an estimated top": 1, "dropped, since a fragment of theirs falls apart by itself": 2, "left out for want of a value": 1}, "layers": 12, "left_out": ["SiCl* + H* → HCl* + Si*"]}, "how_steps_are_given": "Each functional's list is the reaction energy and the barrier (electronic, in eV), and log10 of the rate constant per second at 200, 300 and 400 °C. All are for the bare face, and count from reactants that lie apart, so crowding changes them. A rate is the constant times each reactant's coverage, and a landing's is for one site at its dose's pressure. The bonds and the prefactor are rev-vdW-DF2's, and the prefactor goes with the electronic barrier at 300 °C. The lists of fastest steps rank only scissions, chosen transfers and desorption, and not additions or most other reverse steps, which may be faster.", "cycle": {"simulation": "rev-vdW-DF2's at 400 °C", "outcome": "no growth of HfSi, with solid SiC favoured", "route": "A closed route for one unit of film, which doesn't run at any useful rate. It's pieced together from the commonest steps in any of that simulation's cycles, with a preference for taking up a co-reactant and for ordinary by-products.", "net": {"reaction": "HfCl4(g) + 3 SiH3CH3(g) → HfSi(s) + 2 SiCl2(g) + 3 H2(g) + 3 CH4(g)", "electronic energy, and free energy at 200, 300 and 400 °C with each gas at 1 bar, in eV": {"rev-vdW-DF2": [2.6, 0.38, -0.07, -0.52], "r²SCAN+rVV10": [3.3, 1.08, 0.63, 0.18], "optB88-vdW": [2.96, 0.74, 0.29, -0.16], "RPBE": [2.84, 0.62, 0.17, -0.28]}, "agreement": "The functionals disagree on the sign at 300 °C, where they differ by up to 0.70 eV, or 241% of its mean size."}, "doses": [{"dose": "HfCl4", "sum": "HfCl4(g) + 3 Si* → HfSi(s) + 2 SiCl2(g)", "steps": [{"step": "HfCl4(g) → HfCl4*", "rev-vdW-DF2": [-2.69, 0.0, 3.7, 3.6, 3.6], "r²SCAN+rVV10": [-2.87, 0.0, 3.7, 3.6, 3.6], "optB88-vdW": [-2.71, 0.0, 3.7, 3.6, 3.6], "RPBE": [-1.09, 0.0, 3.7, 3.6, 3.6]}, {"step": "HfCl4* → HfCl3* + Cl*", "rev-vdW-DF2": [0.08, 0.4, 8.4, 9.2, 9.7], "r²SCAN+rVV10": [0.07, 0.42, 8.2, 9.0, 9.5], "optB88-vdW": [0.05, 0.38, 8.7, 9.4, 9.8], "RPBE": [-0.21, 0.44, 8.0, 8.8, 9.4], "bonds_at_the_saddle": "Hf–Cl 3.12 Å", "log10_prefactor": 12.7}, {"step": "HfCl3* → HfCl2* + Cl*", "rev-vdW-DF2": [0.56, 0.81, 3.7, 5.1, 6.2], "r²SCAN+rVV10": [0.69, 0.95, 2.1, 3.9, 5.1], "optB88-vdW": [0.57, 0.85, 3.2, 4.8, 5.9], "RPBE": [0.62, 1.06, 1.0, 3.0, 4.4], "bonds_at_the_saddle": "Hf–Cl 3.42 Å", "log10_prefactor": 12.3}, {"step": "HfCl2* → HfCl* + Cl*", "rev-vdW-DF2": [1.06, 1.35, -1.1, 1.4, 3.1], "r²SCAN+rVV10": [1.22, 1.5, -2.7, 0.1, 2.0], "optB88-vdW": [1.03, 1.35, -1.1, 1.4, 3.1], "RPBE": [0.99, 1.22, 0.3, 2.6, 4.2], "bonds_at_the_saddle": "Hf–Cl 3.23 Å", "log10_prefactor": 13.3}, {"step": "HfCl* → Hf* + Cl*", "rev-vdW-DF2": [0.97, 1.15, 0.5, 2.6, 4.1], "r²SCAN+rVV10": [1.14, 1.3, -1.2, 1.2, 2.9], "optB88-vdW": [0.94, 1.16, 0.4, 2.5, 4.0], "RPBE": [0.93, 1.25, -0.6, 1.7, 3.4], "bonds_at_the_saddle": "Hf–Cl 3.28 Å", "log10_prefactor": 12.7}, {"step": "Cl* + Si* → SiCl*", "times": "2", "rev-vdW-DF2": [0.46, 0.61, 5.9, 7.1, 7.8], "r²SCAN+rVV10": [0.58, 0.75, 4.4, 5.8, 6.8], "optB88-vdW": [0.44, 0.62, 5.8, 6.9, 7.7], "RPBE": [0.55, 0.74, 4.5, 5.9, 6.8], "bonds_at_the_saddle": "Si–Cl 2.59 Å", "log10_prefactor": 12.4}, {"step": "SiCl* + Cl* → SiCl2*", "times": "2", "rev-vdW-DF2": [0.29, 0.39, 8.6, 9.3, 9.8], "r²SCAN+rVV10": [0.3, 0.48, 7.7, 8.5, 9.2], "optB88-vdW": [0.36, 0.42, 8.2, 9.0, 9.5], "RPBE": [0.42, 0.53, 7.1, 8.1, 8.8], "bonds_at_the_saddle": "Si–Cl 2.88 Å", "log10_prefactor": 12.7}, {"step": "SiCl2* → SiCl2(g)", "times": "2", "rev-vdW-DF2": [2.66, 2.66, -10.6, -5.8, -2.5], "r²SCAN+rVV10": [2.86, 2.86, -12.6, -7.5, -4.0], "optB88-vdW": [2.62, 2.62, -10.1, -5.4, -2.2], "RPBE": [1.68, 1.68, -0.1, 2.8, 4.8], "log10_prefactor": 17.6}, {"step": "Hf* → Hf(s)", "reaction_energy_eV": {"rev-vdW-DF2": -1.46, "r²SCAN+rVV10": -1.71, "optB88-vdW": -1.49, "RPBE": -1.51}}, {"step": "Hf(s) + Si* → HfSi(s)", "reaction_energy_eV": {"rev-vdW-DF2": -1.74, "r²SCAN+rVV10": -1.95, "optB88-vdW": -1.7, "RPBE": -1.73}}]}, {"dose": "SiH3CH3", "sum": "3 SiH3CH3(g) → 3 H2(g) + 3 CH4(g) + 3 Si*", "steps": [{"step": "SiH3CH3(g) → SiH3CH3*", "times": "3", "rev-vdW-DF2": [-1.26, 0.0, 5.1, 5.0, 5.0], "r²SCAN+rVV10": [-1.35, 0.0, 5.1, 5.0, 5.0], "optB88-vdW": [-1.2, 0.0, 5.1, 5.0, 5.0], "RPBE": [-0.49, 0.0, 5.1, 5.0, 4.9]}, {"step": "SiH3CH3* → SiH2CH3* + H*", "times": "3", "rev-vdW-DF2": [-0.11, 0.19, 11.6, 11.9, 12.1], "r²SCAN+rVV10": [-0.12, 0.21, 11.4, 11.7, 11.9], "optB88-vdW": [-0.04, 0.21, 11.4, 11.7, 11.9], "RPBE": [-0.06, 0.2, 11.5, 11.8, 12.0], "bonds_at_the_saddle": "Si–H 1.87 Å", "log10_prefactor": 13.6}, {"step": "SiH2CH3* → SiHCH3* + H*", "times": "3", "rev-vdW-DF2": [0.12, 0.27, 10.8, 11.2, 11.6], "r²SCAN+rVV10": [0.17, 0.31, 10.4, 10.9, 11.3], "optB88-vdW": [0.13, 0.3, 10.5, 11.0, 11.3], "RPBE": [0.16, 0.3, 10.6, 11.0, 11.4], "bonds_at_the_saddle": "Si–H 2.00 Å", "log10_prefactor": 13.7}, {"step": "SiHCH3* → SiCH3* + H*", "times": "3", "rev-vdW-DF2": [0.52, 0.57, 8.2, 9.2, 9.9], "r²SCAN+rVV10": [0.55, 0.6, 7.9, 8.9, 9.6], "optB88-vdW": [0.6, 0.62, 7.6, 8.7, 9.4], "RPBE": [0.64, 0.64, 7.3, 8.5, 9.3], "bonds_at_the_saddle": "Si–H 2.17 Å", "log10_prefactor": 14.1}, {"step": "SiCH3* → CH3* + Si*", "times": "3", "rev-vdW-DF2": [0.18, 0.69, 5.4, 6.6, 7.5], "r²SCAN+rVV10": [0.19, 0.78, 4.5, 5.8, 6.8], "optB88-vdW": [0.23, 0.68, 5.5, 6.7, 7.5], "RPBE": [0.41, 0.76, 4.7, 6.0, 6.9], "bonds_at_the_saddle": "C–Si 2.55 Å", "log10_prefactor": 12.7}, {"step": "CH3* + H* → CH4*", "times": "3", "rev-vdW-DF2": [-0.56, 0.55, 8.2, 9.2, 10.0], "r²SCAN+rVV10": [-0.59, 0.57, 8.0, 9.0, 9.8], "optB88-vdW": [-0.64, 0.49, 8.8, 9.7, 10.4], "RPBE": [-0.9, 0.29, 10.9, 11.5, 11.9], "bonds_at_the_saddle": "C–H 1.72 Å", "log10_prefactor": 14.1}, {"step": "CH4* → CH4(g)", "times": "3", "rev-vdW-DF2": [0.3, 0.3, 11.5, 11.9, 12.1], "r²SCAN+rVV10": [0.36, 0.36, 10.8, 11.3, 11.6], "optB88-vdW": [0.32, 0.32, 11.3, 11.7, 12.0], "RPBE": [-0.07, 0.0, 13.0, 13.1, 13.1], "log10_prefactor": 14.5}, {"step": "2 H* → H2*", "times": "3", "rev-vdW-DF2": [0.09, 0.67, 6.5, 7.7, 8.6], "r²SCAN+rVV10": [0.1, 0.71, 6.1, 7.4, 8.3], "optB88-vdW": [0.05, 0.66, 6.6, 7.8, 8.6], "RPBE": [-0.03, 0.62, 7.1, 8.2, 9.0], "bonds_at_the_saddle": "H–H 1.29 Å", "log10_prefactor": 13.6}, {"step": "H2* → H2(g)", "times": "3", "rev-vdW-DF2": [0.38, 0.38, 11.0, 11.6, 11.9], "r²SCAN+rVV10": [0.44, 0.44, 10.4, 11.1, 11.5], "optB88-vdW": [0.37, 0.37, 11.2, 11.7, 12.1], "RPBE": [0.18, 0.18, 13.0, 13.1, 13.1], "log10_prefactor": 14.9}]}]}, "competing_reactions": {"fastest_steps_of_each_reactant_and_ligand": {"HfCl4*": [{"step": "HfCl4* → HfCl3* + Cl*", "values": "as above"}, {"step": "HfCl4* + SiH3* → HfCl3* + SiH3Cl*", "rev-vdW-DF2": [0.5, 0.88, 3.3, 5.0, 6.2], "r²SCAN+rVV10": [0.53, 1.01, 2.0, 3.9, 5.3], "optB88-vdW": [0.53, 0.82, 4.0, 5.5, 6.6], "RPBE": [0.3, 1.02, 1.9, 3.8, 5.2], "bonds_at_the_saddle": "Hf–Cl 3.21 Å, Cl–Si 3.08 Å", "log10_prefactor": 12.8}, {"step": "HfCl4* + Si* → HfCl3* + SiCl*", "rev-vdW-DF2": [0.54, -3.3, -0.5, 1.4], "r²SCAN+rVV10": [0.65, 1.63, -4.8, -1.8, 0.3], "optB88-vdW": [0.49, 1.49, -3.3, -0.6, 1.4], "RPBE": [0.34, 1.53, -3.7, -0.9, 1.1], "bonds_at_the_saddle": "Hf–Cl 3.77 Å, Cl–Si 2.15 Å", "log10_prefactor": 12.5}, {"step": "HfCl4* → HfCl4(g)", "rev-vdW-DF2": [2.69, 2.69, -10.3, -5.5, -2.2], "r²SCAN+rVV10": [2.87, 2.87, -12.2, -7.1, -3.5], "optB88-vdW": [2.71, 2.71, -10.5, -5.6, -2.3], "RPBE": [1.09, 1.09, 6.8, 8.6, 9.8], "log10_prefactor": 18.2}], "SiH3CH3*": [{"step": "SiH3CH3* → SiH2CH3* + H*", "values": "as above"}, {"step": "SiH3CH3* → SiH3CH3(g)", "rev-vdW-DF2": [1.26, 1.26, 3.7, 5.9, 7.5], "r²SCAN+rVV10": [1.35, 1.35, 2.7, 5.1, 6.8], "optB88-vdW": [1.2, 1.2, 4.3, 6.5, 7.9], "RPBE": [0.49, 0.49, 11.9, 12.7, 13.1], "log10_prefactor": 17.0}, {"step": "SiH3CH3* → SiH3* + CH3*", "rev-vdW-DF2": [0.5, 1.12, 1.0, 3.0, 4.4], "r²SCAN+rVV10": [0.51, 1.16, 0.5, 2.6, 4.1], "optB88-vdW": [0.6, 1.18, 0.3, 2.4, 3.9], "RPBE": [0.77, 1.29, -0.9, 1.5, 3.1], "bonds_at_the_saddle": "C–Si 2.12 Å", "log10_prefactor": 12.8}]}, "the_precursor_alone": {"about": "One dose and purge of the precursor on the clean face at 400 °C, in rev-vdW-DF2's simulation.", "gases_given_off_less_taken_up_per_nm2": {"HfCl4(g)": -1.1}, "left_on_each_nm2": {"Cl*": 0.98, "HfCl3*": 0.97, "HfCl4*": 0.098, "Si*": 0.06}, "one_of_its_routes": "HfCl4(g) → HfCl3* + Cl*", "steps": [{"step": "HfCl4(g) → HfCl4*", "values": "as above"}, {"step": "HfCl4* → HfCl3* + Cl*", "values": "as above"}]}, "by_thermodynamics": {"about": "Each reactant's most favourable overall reaction by itself or with the film, whatever its rate, among the calculated solids and this network's gases, by rev-vdW-DF2's free energy at 300 °C.", "HfCl4": "none", "SiH3CH3": {"reaction": "3 HfSi(s) + SiH3CH3(g) → 2 HfSi2(s) + HfC(s) + 3 H2(g)", "electronic energy, and free energy at 200, 300 and 400 °C with each gas at 1 bar, in eV": {"rev-vdW-DF2": [-0.06, -1.36, -1.55, -1.76], "r²SCAN+rVV10": [0.24, -1.06, -1.26, -1.46], "optB88-vdW": [0.0, -1.3, -1.49, -1.7], "RPBE": [0.7, -0.6, -0.8, -1.0]}, "agreement": "The functionals agree on the sign at 300 °C, where they differ by up to 0.75 eV, or 59% of its mean size."}}, "decomposition_in_the_gas": {"method": "Single points in Gaussian bases in our DFT code, on PBE0-D3(BJ) structures, for the single steps that a search with the learned potential OrbMol-v2 found likeliest. Saddles have transition-state theory's rates, and bonds that break without one a ceiling, from rejoining at every collision. The rates are for 10 Pa of the vapour in 100 Pa of N2, and are forward ones alone, so less is lost where the products rejoin. Surfaces, chains and routes of several steps aren't counted, and can be far faster. Against 5 measured rates of silanes' and aluminium alkyls' eliminations at high pressure, the rates were off by a mean factor of 18.1 in ωB97M-V, 19.8 in PBE0-D3(BJ) and 86.0 in r²SCAN-D4. As free-energy barriers, in ωB97M-V, 8 differences between them of over 0.2 eV (0.68 on average) were 29% off, and 100% had the right sign. So ωB97M-V missed our pass mark (tenfold, with differences under 50% off and 85% right in sign). No transition metal's rate was checked, nor the slowing at low pressure. These rates aren't in the simulation.", "HfCl4": {"fastest_at_400_°C": "HfCl4 → HfCl3 + Cl", "log10 of a ceiling on the calculated channels' forward rate per second at 200, 300 and 400 °C": {"ωB97M-V": [-38.3, -28.7, -22.1], "PBE0-D3(BJ)": [-37.9, -28.4, -21.9], "r²SCAN-D4": [-38.5, -28.9, -22.3], "ωB97M(2)": [-38.2, -28.6, -22.1], "CCSD(T)": [-38.0, -28.5, -22.0]}}, "SiH3CH3": {"fastest_at_400_°C": "SiH3CH3 → SiHCH3 + H2", "doubts": ["This molecule is one of the check's. At 915 °C and high pressure, ωB97M-V's rate for single molecules is 1.8 times too slow."], "log10 of the calculated channels' forward rate per second at 200, 300 and 400 °C": {"ωB97M-V": [-14.1, -9.2, -5.7], "PBE0-D3(BJ)": [-12.9, -8.2, -4.9], "r²SCAN-D4": [-12.6, -7.9, -4.7], "ωB97M(2)": [-15.1, -10.0, -6.4], "CCSD(T)": [-14.6, -9.5, -6.0]}}}}, "simulated_growth": {"about": "Simulated every 25 °C. Growth is the metal's atoms a nm² in the last cycle, and counts from 0.15. It's unlimited, as in chemical vapour deposition, if it's over 30 or if a dose of the precursor by itself still deposits over a quarter as much after 200 to 1,900 s of it, on the shared steps, which lack any traps or routes that this cycle's add. That deposit may then still be changing, by tenfold or more. What one reactant deposits otherwise is named at about that share, and etching is a net loss of the metal. Such rates assume an endless supply of gas. Self-limited growth needn't be saturated, since the cycle may clear the residues that stop a reactant by itself. A window is where growth is self-limited, the metal's share of the deposit is within 9 at.% of the film's, the precursor doesn't go on depositing with its residues, and no foreign solid is named. One is named only if it's favoured at the end of every dose (in unlimited growth, of the precursor's), among the elements and the incomplete set of compounds, nearly all binary, that were calculated. The face also has to hold over one atom a nm² of each of its foreign elements, even if only in whole ligands, so a solid may be favoured within a window too. Of several, the one that gains most for each of its atoms is named, though another may be more stable. All four functionals put every checked deposition from a halide, a carbonyl or RuO4 too far uphill, by about half of its enthalpy's mean size, so a lack of growth, or etching, may be false even where they agree.", "rev-vdW-DF2": {"outcomes": {"50 to 550 °C": "no growth of HfSi, with solid SiC favoured", "575 to 650 °C": "no growth of HfSi, with solid C favoured"}, "°C": [100, 150, 200, 250, 300, 350, 400], "Hf in a cycle": [0, 0, 0, 0, 0, 0, 0], "Si in a cycle": [0, 0, 0, 0, 0, 0.0092, 0.0092], "Hf from the precursor alone": [0, 0, 0, 0, 0, 0, 0], "at_400_°C_where_the_cycles_give_no_growth": {"left_on_each_nm2": {"Si*": 15, "C2*": 4.6}, "most_limiting_step": "None was confirmed. Making SiCl2* → SiCl2(g) ten times faster both ways raises the growth a few cycles later from 0.0045 to 0.0099, the most of 19 tried that pile up no residue, but that gain fades. Over the last 20 of 200 more cycles the mean growth is 0.0048 with that haste, and 0.0035 without. No other step was followed so long."}}, "r²SCAN+rVV10": {"outcomes": {"50 to 600 °C": "no growth of HfSi, with solid SiC favoured", "625 to 650 °C": "no growth of HfSi, with solid C favoured"}, "°C": [100, 150, 200, 250, 300, 350, 400], "Hf in a cycle": [0, 0, 0, 0, 0, 0, 0], "Si in a cycle": [0, 0, 0, 0, 0, 0, 0], "Hf from the precursor alone": [0, 0, 0, 0, 0, 0, 0], "still_changing_in_the_last_cycle": "50 °C", "at_400_°C_where_the_cycles_give_no_growth": {"left_on_each_nm2": {"Si*": 15, "C2*": 2.2, "HfCl3*": 0.56, "Cl*": 0.34}}}, "optB88-vdW": {"outcomes": {"50 to 100 °C": "no growth of HfSi", "125 to 400 °C": "no growth of HfSi, with solid SiC favoured", "425 to 475 °C": "no growth of HfSi, with solid C favoured", "500 to 550 °C": "no growth of HfSi, with solid SiC favoured", "575 to 650 °C": "no growth of HfSi, with solid C favoured"}, "°C": [100, 150, 200, 250, 300, 350, 400], "Hf in a cycle": [0, 0, 0, 0, 0, 0, 0], "Si in a cycle": [0, 0, 0, 0, 0, 0, 0], "Hf from the precursor alone": [0, 0, 0, 0, 0, 0, 0], "at_400_°C_where_the_cycles_give_no_growth": {"left_on_each_nm2": {"Si*": 15, "C2*": 2.2, "HfCl3*": 0.72, "C*": 0.08}, "most_limiting_step": "HfCl4* → HfCl4(g), in the dose and purge of SiH3CH3. Its barrier on the bare face is 2.71 eV. Made ten times faster both ways, it raises the growth a few cycles later from 0.00056 to 0.0089, the most of 14 tried that pile up no residue. Over the last 20 of 200 more cycles the mean growth is 0.016 with that haste, and 0.00071 without."}}, "RPBE": {"outcomes": {"50 °C": "no growth of HfSi, with solid C favoured", "75 °C": "no growth of HfSi, with solid SiC favoured", "100 to 650 °C": "no growth of HfSi"}, "°C": [100, 150, 200, 250, 300, 350, 400], "Hf in a cycle": [0, 0, 0, 0, 0, 0, 0], "Si in a cycle": [0, 0, 0, 0, 0, 0, 0], "Hf from the precursor alone": [0, 0, 0, 0, 0, 0, 0], "still_changing_in_the_last_cycle": "50 °C", "at_400_°C_where_the_cycles_give_no_growth": {"left_on_each_nm2": {"Si*": 15, "Cl*": 0.72, "C2*": 0.12}, "most_limiting_step": "The face is still slowly filling with Cl, of which the doses remove less than they bring."}}, "rev-vdW-DF2, if every adsorbate crowds every other": {"50 °C": "no growth of HfSi, with solid SiC favoured", "75 to 125 °C": "no growth of HfSi, with solid C favoured", "150 to 650 °C": "no growth of HfSi"}, "rev-vdW-DF2, if a metal atom can join or leave the film with one halogen, as at a kink": {"50 to 450 °C": "no growth of HfSi, with solid SiC favoured", "475 to 625 °C": "no growth of HfSi, with solid C favoured", "650 °C": "self-limited growth, off the film's composition, with solid C favoured"}}, "one_simulated_cycle": {"about": "Cycle 100 of rev-vdW-DF2's simulation at 400 °C, on each nm². Only the largest amounts are given.", "doses": [{"dose": "HfCl4", "gases_given_off_less_taken_up": {"SiCl2(g)": 0.0092}, "left_after_its_purge": {"Si*": 15, "C2*": 4.6}, "change_in_solids": {}}, {"dose": "SiH3CH3", "gases_given_off_less_taken_up": {"H2(g)": 0.051, "SiH3CH3(g)": -0.018}, "left_after_its_purge": {"Si*": 15, "C2*": 4.6}, "change_in_solids": {}}], "atoms_still_piling_up_in_each_cycle": {"C": 0.01}}, "simulated_window_up_to_400_°C": {"rev-vdW-DF2": "none", "r²SCAN+rVV10": "none", "optB88-vdW": "none", "RPBE": "none", "agreement": "No functional has one.", "rev-vdW-DF2, if every adsorbate crowds every other": "none", "rev-vdW-DF2, if the steps whose tops weren't found have no barrier": "none", "rev-vdW-DF2, if a metal atom can join or leave the film with one halogen, as at a kink": "none"}}